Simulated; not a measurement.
{"formula": "MnB2S4O16", "space_group": "P2_1/c", "property": "band gap", "method": {"name": "HSE06, without phonons or spin–orbit coupling", "program": "dft", "known_error": "We have no test on such salts of divalent manganese, and in our tests on ten ionic halides without moments, to which it gave 4 to 6 eV, HSE06 was 1.1 to 2.6 eV narrower than the measured band gap."}, "notes": ["Excitations within a partly filled d shell can absorb light far below this gap.", "Coordinates of k are in the reciprocal axes of the conventional cell.", "The remaining notes are on the crystal's structure and ground state.", "r²SCAN+U can choose the wrong magnetic order, or give one to a crystal that really has none."], "values": {"band_gap_eV": 6.81, "gap_type": "direct", "valence_top_at": "zone-boundary point k = (0, 0, 0.5)", "conduction_bottom_at": "zone-boundary point k = (0, 0, 0.5)", "least_direct_gap_eV": 6.81, "sizes_of_the_largest_moments_within_atomic_spheres_μB": {"Mn": 4.3}}, "structure": {"cell": {"a": 8.148, "b": 7.937, "c": 9.979, "beta": 119.12}, "sites": [["Mn", "2a", 0, 0, 0], ["B", "4e", 0.2792, 0.025, 0.6395], ["S", "4e", 0.0415, 0.5866, 0.8552], ["S", "4e", 0.4384, 0.1696, 0.1509], ["O", "4e", 0.0411, 0.744, 0.9264], ["O", "4e", 0.0671, 0.5965, 0.723], ["O", "4e", 0.1395, 0.512, 0.1907], ["O", "4e", 0.1935, 0.0311, 0.4698], ["O", "4e", 0.2928, 0.042, 0.0824], ["O", "4e", 0.3589, 0.1869, 0.7051], ["O", "4e", 0.4144, 0.6103, 0.1889], ["O", "4e", 0.4798, 0.7262, 0.4381]], "relaxed_in": "r²SCAN+U (U = 1.7 eV on Mn)", "starting_structure": "a calculated one from the Open Quantum Materials Database"}, "ground_state": {"method": "r²SCAN+U", "program": "dft", "energy_above_hull_meV_per_atom": 0, "band_gap_eV": 5.63, "magnetic_order": "antiferromagnetic"}, "notes_on_the_results": {"notes": ["The conduction bands are as low at Γ, to within 0.01 eV."]}, "run_times": {"this_property": ["HSE06 single point with band energies (46 atoms, 12 k-points, bands at 6 k-points, spin-polarised): 2.4 min on 16 vCPUs (AMD EPYC)."]}}